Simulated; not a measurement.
{"formula": "SrTiO3", "space_group": "I4/mcm", "property": "spin–orbit splittings at the band edges", "method": {"name": "r²SCAN with spin–orbit coupling", "program": "dft", "known_error": "In our tests on 11 semiconductors with no atom heavier than tellurium, r²SCAN's split-off energies were typically 5% under the measured ones (in Carrier and Wei, arXiv:cond-mat/0403409), while its gaps are usually too narrow, and its spin splittings have had only one test against measurement (Sakano et al., arXiv:1205.3005)."}, "notes": ["The bands, and so the gap, were made self-consistent with spin–orbit coupling, with no atom moved.", "The crystal has an inversion, which with time reversal keeps every level twofold, so no band's spins are split.", "The remaining notes are on the crystal's structure and ground state.", "The gap in r²SCAN is typically 20 to 30% too narrow, by our tests."], "values": {"r²SCAN_gap_without_the_coupling_eV": 2.31, "r²SCAN_gap_with_the_coupling_eV": 2.29, "valence_top_at": "Γ", "conduction_bottom_at": "Γ", "valence_spin_splitting_meV": 0, "valence_spin_splitting_coefficient_α_eV_Å": 0, "conduction_spin_splitting_meV": 0, "conduction_spin_splitting_coefficient_α_eV_Å": 0}, "measured": ["The measured band gap is 3.25 eV, at an unstated temperature, for the crystal whose published structure has space group Pm-3m (quoted by Ricca and Aschauer, arXiv:2202.01073, 2022).", "A measured gap includes the effects of vibrations and of spin–orbit coupling, which usually narrow it, and an optical one is lower again by the exciton's binding. Where the gap is indirect, a value that isn't said to be direct or indirect may be the lowest direct gap.", "Measured: band gap 3.26 eV (perovskite, single crystal, 3 K, optical absorption).", "Measured: band gap 3.25 eV (perovskite, single crystal, 8 K, time-gated photoluminescence).", "Measured: band gap 3.22 eV (perovskite, single crystal, 8 K, photoluminescence)."], "structure": {"cell": {"a": 5.518, "c": 7.827}, "sites": [["Sr", "4b", 0, 0.5, 0.25], ["Ti", "4c", 0, 0, 0], ["O", "4a", 0, 0, 0.25], ["O", "8h", 0.2333, 0.7333, 0]], "relaxed_in": "r²SCAN", "starting_structure": "a calculated one from the Open Quantum Materials Database"}, "ground_state": {"method": "r²SCAN", "program": "dft", "energy_above_hull_meV_per_atom": 0, "magnetic_order": "none"}, "notes_on_the_results": {"notes": ["Without the coupling, the conduction edge at Γ has three levels within 9.4 meV. With it, the second pair of levels there lies 5.6 meV higher than the first, and the third 33 meV higher. The closest fit to one threefold level has a split-off energy of 29 meV, with the reverse of the coupling's sign in p orbitals. That doesn't count as a value, since unrelated levels can fit so small an energy by chance.", "Without the coupling, the valence edge isn't a threefold level that lies clear of the other bands, so it gets no split-off energy.", "The remaining notes are on the crystal's structure and ground state.", "The crystal's relaxation began in space group Cmcm with 20 atoms in the primitive cell, and ended within 0.03 Å of the higher symmetry of space group I4/mcm."]}, "run_times": {"this_property": ["r²SCAN+SOC single point with band energies (10 atoms, 75 k-points, with a search for the band edges): 20 s on 16 vCPUs (AMD EPYC)."]}}